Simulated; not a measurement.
{"formula": "La2MgPd4Si3", "space_group": "P-4m2", "property": "electric field gradients and quadrupole couplings", "method": {"name": "r²SCAN", "program": "our DFT code", "known_error": "In our tests on 74 crystals, 83 quadrupole couplings of various elements lay typically 10% from the measured ones, and within 25% four times in five, though small ones can be far off."}, "notes": ["The gradients are for atoms at rest. Vzz is the tensor's principal value of largest size. A coupling is the size of eQVzz/h, for the isotope's tabulated quadrupole moment Q (Stone, IAEA, INDC(NDS)-0833, 2021). A site's number counts its element's sites in the structure's order."], "caution": "Some of these results are doubtful; see the notes after them.", "values": {"sites": {"La": {"Vzz_1e21_V_per_m2": -5.59, "asymmetry": 0.61, "Vzz_axis": "at right angles to c", "isotope": "139La", "quadrupole_coupling_size_MHz": 27.8, "highest_NQR_line_MHz": 5.73}, "Mg": {"Vzz_1e21_V_per_m2": 1.35, "asymmetry": 0.0, "isotope": "25Mg", "quadrupole_coupling_size_MHz": 6.5, "highest_NQR_line_MHz": 1.95}, "Pd1": {"Vzz_1e21_V_per_m2": 1.18, "asymmetry": 0.0, "isotope": "105Pd", "quadrupole_coupling_size_MHz": 18.9, "highest_NQR_line_MHz": 5.66}, "Pd2": {"Vzz_1e21_V_per_m2": 1.38, "asymmetry": 0.0, "isotope": "105Pd", "quadrupole_coupling_size_MHz": 22.1, "highest_NQR_line_MHz": 6.62}, "Pd3": {"Vzz_1e21_V_per_m2": 14.3, "asymmetry": 0.42, "isotope": "105Pd", "quadrupole_coupling_size_MHz": 228, "highest_NQR_line_MHz": 66.2}, "Si1": {"Vzz_1e21_V_per_m2": -0.19, "asymmetry": 0.0}, "Si2": {"Vzz_1e21_V_per_m2": 0.37, "asymmetry": 0.04}}}, "structure": {"cell": {"a": 4.3, "c": 10.227}, "sites": [["La", "2g", 0, 0.5, 0.2554], ["Mg", "1a", 0, 0, 0], ["Pd", "1c", 0.5, 0.5, 0.5], ["Pd", "1d", 0, 0, 0.5], ["Pd", "2g", 0, 0.5, 0.8636], ["Si", "1b", 0.5, 0.5, 0], ["Si", "2g", 0, 0.5, 0.6246]], "relaxed_in": "r²SCAN", "starting_structure": "a calculated one from the Alexandria database"}, "ground_state": {"method": "r²SCAN", "program": "our DFT code", "energy_above_hull_meV_per_atom": 32, "magnetic_order": "none"}, "notes_on_the_results": {"notes": ["The gradient at Pd1, Pd2 and Pd3 is what is left of large parts that cancel. In our repeats of gradients over 0.3 × 10²¹ V/m² that passed our other checks, our DFT code's and VASP's sizes differed by over a quarter at 3 of 36 sites of Pd and 12 of 55 of Pt.", "At Mg, Pd1, Pd2, Pd3, Si1 and Si2, a coarser mesh of k-points may change the gradient by up to a quarter, or by 0.04 × 10²¹ V/m² where it is small."]}, "run_times": {"this_property": ["Our DFT code, r²SCAN single point with electric field gradients (10 atoms, 2,048 k-points): 25 s on 16 vCPUs (AMD EPYC).", "Our DFT code, r²SCAN single point with electric field gradients (10 atoms, 968 k-points): 46 s on 4 vCPUs (AMD EPYC).", "Together these used 9.7 vCPU-minutes."]}}